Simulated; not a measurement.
{"formula": "PtSe", "space_group": "P4_2/mmc", "property": "electronic permittivity and Born charges", "method": {"name": "HSE06 perturbation theory, with the ions held, on the structure from r²SCAN", "program": "dft", "known_error": "In our tests of HSE06 on 19 crystals without moments, the electronic permittivity was typically 2% from the measured one, and at worst 35% too low."}, "notes": ["The indices and the reflectance, at normal incidence, hold well below the gap and above the vibrations, and the polarisability is by Clausius and Mossotti's relation. A single permittivity is a mean over directions, and the single index and the reflectance follow from the mean electronic permittivity. The principal indices are listed lowest first, and the birefringence is their spread.", "Tensors have x along a and y in the plane of a and b, and a Born tensor is that of the atom at its site's listed position, with a row for each direction of the field.", "The structure's stability wasn't tested in HSE06.", "The remaining notes are on the crystal's structure and ground state.", "The ground state's two gaps alone don't show whether spin–orbit coupling has inverted the bands."], "caution": "Some of these results are doubtful; see the notes after them.", "values": {"electronic_permittivity": 11.3, "refractive_index": 3.37, "principal_refractive_indices": [3.129, 3.129, 3.804], "birefringence": 0.676, "reflectance_below_the_gap": 0.294, "electronic_polarisability_Å3_per_formula_unit": 8.01, "electronic_permittivity_tensor": [[9.79, 0, 0], [0, 9.79, 0], [0, 0, 14.5]], "born_charges_e": [{"site": "Pt", "mean": -0.62, "tensor": [[-2.09, 0, 0], [0, 0.79, 0], [0, 0, -0.55]]}, {"site": "Se", "mean": 0.62, "tensor": [[0.65, 0, 0], [0, 0.65, 0], [0, 0, 0.55]]}]}, "structure": {"cell": {"a": 3.669, "c": 6.432}, "sites": [["Pt", "2c", 0, 0.5, 0], ["Se", "2e", 0, 0, 0.25]], "relaxed_in": "r²SCAN", "starting_structure": "a calculated one, made by putting other elements into a structure from the Materials Project or the Crystallography Open Database and relaxing it with the learned potential PET-OMat"}, "ground_state": {"method": "r²SCAN", "program": "dft", "energy_above_hull_meV_per_atom": 17, "magnetic_order": "none"}, "notes_on_the_results": {"notes": ["Where the gap without exact exchange is narrow or closed, as it is here, HSE06's electronic permittivity can be far off.", "Spin–orbit coupling may invert the bands, and these values, which leave it out, could then be far off.", "The remaining notes are on the crystal's structure and ground state.", "In r²SCAN, a gap as narrow as this crystal's is often half the real one, or less."]}, "run_times": {"this_property": ["HSE06 single point (4 atoms, 100 k-points): 8 s on 16 vCPUs (AMD EPYC).", "HSE06 DFPT permittivity and Born charges with their ground state (4 atoms, 100 k-points, 1,152-point k-mesh for the field's response in a reduced basis, 32-point k-mesh for the exact exchange in that response): 5.9 min on 16 vCPUs (AMD EPYC).", "Together these used 96 vCPU-minutes."]}}